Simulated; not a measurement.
{"title": "HF breaking the Si–Ge dimer bond of (*Ge)₂(*GeH)Si(OH), on Si₀.₅Ge₀.₅(100), with OH on each dimer's Si and H on its Ge, on alternate sides of the row, at site 4", "sort": "cleavage of a dimer bond", "process": "chemical etching, by neutral molecules or atoms in a vacuum, with no ions, light or solvent", "equation": "(*Ge)₂(*GeH)Si(OH) + HF(g) → (*Ge)₂SiF(OH) + *GeH₂", "notation": "A star marks an atom that is bound to the rest of the solid, a dot a dangling bond, and (g) one molecule or atom in the gas.", "surface": "Si₀.₅Ge₀.₅(100), with OH on each dimer's Si and H on its Ge, on alternate sides of the row.", "molecules": ["HF, hydrogen fluoride"], "series": [{"series": "A molecule breaks one of a surface atom's bonds (the proton's relay: none; the surface: Si₀.₅Ge₀.₅(100), with OH on each dimer's Si and H on its Ge, on alternate sides of the row; the site: 4; the bond: to *GeH (a dimer bond); the atom's end groups: (OH); the atom's bonds to the solid: 3)", "what_changes": "the etchant", "here": "HF"}, {"series": "A molecule breaks one of a surface atom's bonds (the etchant: HF; the surface: Si₀.₅Ge₀.₅(100), with OH on each dimer's Si and H on its Ge, on alternate sides of the row; the site: 4; the bond: to *GeH (a dimer bond); the atom's end groups: (OH); the atom's bonds to the solid: 3)", "what_changes": "the proton's relay", "here": "none"}, {"series": "A molecule breaks one of a surface atom's bonds (the etchant: HF; the proton's relay: none; the surface: Si₀.₅Ge₀.₅(100), with OH on each dimer's Si and H on its Ge, on alternate sides of the row; the site: 4; the atom's end groups: (OH); the atom's bonds to the solid: 3; the kind of bond: one to the solid)", "what_changes": "the bond", "here": "to *GeH (a dimer bond)"}, {"series": "A molecule breaks one of a surface atom's bonds (the etchant: HF; the proton's relay: none; the atom's end groups: (OH); the atom's bonds to the solid: 3; the kind of bond: one to the solid)", "what_changes": "the surface and its site, and where an atom has unlike bonds the one that breaks", "here": "Si₀.₅Ge₀.₅(100), with OH on each dimer's Si and H on its Ge, on alternate sides of the row; site 4; (*Ge)₂(*GeH)Si(OH); bond to *GeH (a dimer bond)"}], "method": {"slab": "The slab was cut from the bulk crystal, with 7 atomic layers and an H-capped back. The lowest 2 layers and their H are held. The best arrangements from annealing with the learned potential PET-MAD-S were at most 0.01 eV lower in DFT. For this record DFT relaxed all but the 32 held atoms of the slab's 84 (Ge₂₈Si₂₈H₂₄O₄), in a periodic cell of 11.07 by 11.07 Å at 90° (1.22 nm²) that is 25 Å high. The cell's sides and the held atoms' places were set beforehand, with our DFT code, another plane-wave PAW code.", "dft": "Plane-wave PAW DFT in VASP 6.6.1, with a cutoff of 500 eV, a 2×2 mesh of k-points shifted from Γ by 0.5 and 0.5 of a step, Gaussian smearing of 0.01 eV and a dipole correction. Each gas is one molecule in a box, at the same cutoff. The PAW datasets are VASP's F_GW_new, Ge_GW, Ge_d, H_GW, O_GW_new and Si, whose projectors are applied in real space on slabs. Of an element's two, the one with the d shell as valence is for its atoms in the bonds that the search named, those that leave, those bound to N, O or F before the step, and a gas's. Structures were converged on r²SCAN+rVV10's own forces, to 0.03 eV/Å unless a doubt says otherwise, by our optimiser, in which a learned potential only chooses the next point. A few later relaxations took BFGS steps instead. Each energy is then a single point from a fresh start, with its total moment held at a whole number. Where a closed shell on a slab had orbitals that polarise easily, or a narrow gap, a start with opposed moments was tried too, and a triplet if that won, if the gap was narrow or, in r²SCAN+rVV10, if one atom had filled and empty levels close together. A molecule with a small gap was tried at other total moments. Other methods began from r²SCAN+rVV10's moments, and on a slab kept an open shell's total. The lowest state is given, and that search can miss a lower one. The values in HSE06-D3(BJ), rev-vdW-DF2 and RPBE are such single points on r²SCAN+rVV10's structures, and not those methods' own minima or saddles. RPBE has no dispersion term, so can put a state that dispersion binds, as it does a large adsorbed molecule, far too high. Short launches in RPBE start each run, seed its spins, and print the charges of r²SCAN+rVV10's orbitals, which they then hold still. Their energies and forces, of which VASP can warn, aren't used. HSE06's exact exchange is on VASP's coarser grid (PRECFOCK = Fast), which by an estimate puts about 1% of such cases off by 0.02 to 0.05 eV, or over 10% of a small value.", "search": "Paths were searched with the potential PET-MAD (PET-MAD-S 1.6, learned from r²SCAN without spin), with D3(BJ) added. From 1 choice of reacting atoms it relaxed 167 poses with the bonds half made, tried to climb from 17 of them to saddles, and drove the bonds from 16 other starts, and found 20 paths, repeats included. 5 of the lowest paths were then tried in DFT. The record gives one that runs downhill from the gas if there is one, and otherwise the lowest, preferring those without side reactions. Each saddle has a negative curvature in DFT, and was followed down on both sides. A lower path, or another reaction altogether, may exist. Any barrier between the gas and the path's start wasn't searched for in DFT. Beside those counts, a second search from 31 new starts, with another learned potential, offered DFT one further path. The lowest product was also sought by a second search, from new starts. DFT also relaxed an adsorbed form that an earlier search had met on this surface, for this step or another. That gave the adsorbed complex.", "clusters": "A value “on a cluster” is the slab's in HSE06-D3(BJ), plus the named method's less HSE06-D3(BJ)'s on H15FGe5OSi4, which is cut from each structure around the reacting atoms, with H on its 12 cut bonds. A gas is its own cluster. Those runs are PySCF's, all-electron and scalar-relativistic (X2C), with density fitting and no counterpoise correction. The functionals are in x2c-TZVPPall with added diffuse functions, and the VV10 and rVV10 terms are evaluated on densities that were converged without them. Whatever the cluster leaves out, such as most of a molecule's binding by dispersion, stays the hybrid's. As a test of the cut, the change from r²SCAN+rVV10 to HSE06-D3(BJ) in the reaction energy differs by 0.01 eV between cluster and slab, or 1% of that value. In six steps of deposition, ωB97M-V's values on a cluster lay a mean 0.07 eV (6%) from its values on the whole slab in our DFT code, mostly binding more, and 0.19 eV (25%) for one adsorption.", "zero_point_terms": "They are harmonic, from the vibrations of 11 atoms at and around the reacting bonds, with all the others held. DFT's are from central differences of 0.03 Å, which soften the turning of an X–H, so that a free H₂'s or HF's reads up to about 200i cm⁻¹. "}, "known_errors": ["Where 17 saddles from the same search were set against experiments, mostly for small molecules on silicon and metals, r²SCAN+rVV10's energy from the gas was off by 0.38 eV on average (70% of their mean size), and too low in 16. Against seven measured activation energies of eliminations from silanes, halodisilanes and germanes in the gas, r²SCAN+rVV10 with zero-point terms was off by 0.18 eV on average (8%), and missed our mark on the changes between like reactions (0.28 eV off, or about 100% of their mean size). On those molecules ωB97M-V (7%) and CCSD(T) (5%) met our marks. The highest step of one atom's removal didn't predict the measured activation energies of eight whole etches of Si and SiO₂, and missed our mark. Three of those, all by halogens or their atoms, had a stage for which no path to a stable product was found, and the other five were off by 0.8 eV on average (about 80%). These checks, and any counts of repeated searches, are from calculations in our DFT code, another code. The quickest 26 of 28 steps that were searched afresh in both codes had the same sort of outcome, though in one a search found only a part of the path. Their r²SCAN+rVV10 barriers and other energies differed by a mean 0.018 eV (under 2%), and by at most 0.05 eV but for two reaction energies (0.13 and 0.28 eV), whose searches probably found different products. The other 2 weren't compared.", "In a random 44 steps with a whole barrier, a harder search from another seed moved that by a mean 0.04 eV (3%), and lowered no highest saddle by over 0.05 eV, but in two it found only a barrier 0.3 or 0.5 eV (5 or 48%) higher. Of eight with a partial or stray path, it lowered one by 1.05 eV (75% of those barriers' mean). Of 11 with no barrier, it gave a saddle in one. ", "Energies are electronic ones, extrapolated to no smearing, with no zero-point, thermal or entropy terms and no spin–orbit coupling. They hold for this slab and coverage, and the slab's size wasn't varied for this case."], "doubts": ["The alloy is one random arrangement, with each layer half Ge and every dimer Si–Ge, whereas Ge gathers at a real face."], "reacting_bonds": {"mechanism_searched": "The reacting Si atom gains F, and the Ge atom from which it parts gains H.", "site_and_mechanism": "directly", "bonds_to_form": ["Si53–F85", "Ge50–H86"], "bonds_to_break": ["F85–H86", "Si53–Ge50"]}, "outcome": "One saddle was found on the path.", "values": [{"quantity": "barrier", "definition": "The energy of the saddle less that of the adsorbed complex. The path itself starts 0.10 eV above the latter, and no barrier between those two was calculated.", "eV": {"r²SCAN+rVV10": 1.68, "HSE06-D3(BJ)": 1.79, "rev-vdW-DF2": 1.56, "RPBE": 1.63, "ωB97M-V on a cluster": null}, "agreement": "The slab's 3 methods with dispersion span 0.23 eV, or 14% of r²SCAN+rVV10's value.", "zero_point_term_to_add_eV": {"r²SCAN+rVV10": -0.09}}, {"quantity": "saddle's energy from the gas", "definition": "The energy of the saddle less that of the reactants apart. It's negative where the saddle lies below the gas's level.", "eV": {"r²SCAN+rVV10": 0.95, "HSE06-D3(BJ)": 1.13, "rev-vdW-DF2": 0.87, "RPBE": 1.27, "ωB97M-V on a cluster": 1.13}, "agreement": "The slab's 3 methods with dispersion agree on the sign, and span 0.26 eV, or 27% of r²SCAN+rVV10's value. RPBE, without dispersion, has the same sign as r²SCAN+rVV10.", "zero_point_term_to_add_eV": {"r²SCAN+rVV10": -0.02}}, {"quantity": "reverse barrier", "definition": "The energy of the saddle less that of the path's end.", "eV": {"r²SCAN+rVV10": 2.41, "HSE06-D3(BJ)": 2.4, "rev-vdW-DF2": 2.15, "RPBE": 2.1, "ωB97M-V on a cluster": 2.61}, "agreement": "The slab's 3 methods with dispersion span 0.26 eV, or 11% of r²SCAN+rVV10's value.", "zero_point_term_to_add_eV": {"r²SCAN+rVV10": -0.05}}, {"quantity": "adsorption energy", "definition": "The energy of the adsorbed complex less that of the reactants apart. It's negative where the gas binds, before it reacts. Only places near the reacting sites were searched.", "eV": {"r²SCAN+rVV10": -0.73, "HSE06-D3(BJ)": -0.66, "rev-vdW-DF2": -0.69, "RPBE": -0.35, "ωB97M-V on a cluster": null}, "agreement": "The slab's 3 methods with dispersion agree on the sign, and span 0.07 eV, or 10% of r²SCAN+rVV10's value. RPBE, without dispersion, has the same sign as r²SCAN+rVV10.", "zero_point_term_to_add_eV": {"r²SCAN+rVV10": 0.07}}, {"quantity": "reaction energy", "definition": "The energy of the path's end less that of the reactants apart. It's negative where the step releases energy. The product is the minimum in which this path ends, and may not be the lowest.", "eV": {"r²SCAN+rVV10": -1.46, "HSE06-D3(BJ)": -1.28, "rev-vdW-DF2": -1.28, "RPBE": -0.83, "ωB97M-V on a cluster": -1.48}, "agreement": "The slab's 3 methods with dispersion agree on the sign, and span 0.18 eV, or 12% of r²SCAN+rVV10's value. RPBE, without dispersion, has the same sign as r²SCAN+rVV10.", "zero_point_term_to_add_eV": {"r²SCAN+rVV10": 0.03}}], "rate_constants": {"about": "log₁₀ of rates in s⁻¹ over one saddle at one site, by harmonic transition-state theory. Each takes its method's energies, and r²SCAN+rVV10's quantum vibrations of the atoms that the zero-point terms cover, with those under 50 cm⁻¹ raised to that. The spread is that of the methods with dispersion. It isn't the whole error, since tunnelling, other paths, anharmonic motion and the other atoms' entropy are left out. None is given where a barrier is too low for the theory, or from a molecule that the method binds by under 3kT. They haven't been checked against measurements, and aren't rates of growth or etching.", "tables": [{"of": "From the gas over the saddle. It's for a free site and an ideal gas at 1 Torr, and holds while adsorbed molecules mostly desorb again. None is given where they would mostly fill the site.", "rates": [{"celsius": 250, "log10_per_second": {"r²SCAN+rVV10": -5.9, "HSE06-D3(BJ)": -7.7, "rev-vdW-DF2": -5.2, "RPBE": -9.1, "ωB97M-V on a cluster": -7.7}, "spread_in_decades": 2.5}, {"celsius": 600, "log10_per_second": {"r²SCAN+rVV10": -2.3, "HSE06-D3(BJ)": -3.4, "rev-vdW-DF2": -1.9, "RPBE": -4.2, "ωB97M-V on a cluster": -3.4}, "spread_in_decades": 1.5}]}, {"of": "From the adsorbed complex over the saddle. The molecule can desorb instead, so this doesn't rank gases by how readily they react.", "rates": [{"celsius": 25, "log10_per_second": {"r²SCAN+rVV10": -14.6, "HSE06-D3(BJ)": -16.4, "rev-vdW-DF2": -12.6, "RPBE": -13.7}, "spread_in_decades": 3.8}, {"celsius": 250, "log10_per_second": {"r²SCAN+rVV10": -2.9, "HSE06-D3(BJ)": -4.0, "rev-vdW-DF2": -1.8, "RPBE": -2.4}, "spread_in_decades": 2.2}, {"celsius": 600, "log10_per_second": {"r²SCAN+rVV10": 3.3, "HSE06-D3(BJ)": 2.6, "rev-vdW-DF2": 3.9, "RPBE": 3.6}, "spread_in_decades": 1.3}]}, {"of": "Backwards from the path's end over the saddle.", "rates": [{"celsius": 25, "log10_per_second": {"r²SCAN+rVV10": -27.3, "HSE06-D3(BJ)": -27.1, "rev-vdW-DF2": -22.9, "RPBE": -22.0, "ωB97M-V on a cluster": -30.7}, "spread_in_decades": 7.8}, {"celsius": 250, "log10_per_second": {"r²SCAN+rVV10": -9.9, "HSE06-D3(BJ)": -9.9, "rev-vdW-DF2": -7.5, "RPBE": -7.0, "ωB97M-V on a cluster": -11.9}, "spread_in_decades": 4.4}, {"celsius": 600, "log10_per_second": {"r²SCAN+rVV10": -0.7, "HSE06-D3(BJ)": -0.7, "rev-vdW-DF2": 0.7, "RPBE": 1.1, "ωB97M-V on a cluster": -1.9}, "spread_in_decades": 2.6}]}]}, "notes": ["A separate search over sites and conformers found no product of this equation alone that lies more than 0.05 eV below this path's.", "ωB97M-V on a cluster gave no energy for the adsorbed complex. That calculation wasn't run."], "states": {"about": "All of these are r²SCAN+rVV10's, unless a key names another method. An atom's number is its place in the cell, and a bonded neighbour is any atom within about 1.3 times the sum of the covalent radii, which at a saddle can be a mere contact. Energies count from the surface before the step, with any arriving gas far away. An imaginary wavenumber is from DFT's curvature along a direction that the optimiser's model gave, so its size is roughly a lower limit. Stiff vibrations are the harmonic ones above 1300 cm⁻¹, of the atoms around the reacting bonds alone. A slab's gap and edges are those of the whole thin slab at its k-points, surface states and underside included, so they aren't the material's own. Those points omit Γ, so they can overstate even the slab's gap, and serve only to compare states. Where a molecule has no bound empty level, its LUMO is a state of its box. The dipole is the whole cell's, and is positive where its positive end is on top. Bader's charges are left out where their basins were doubtful, and on a slab with covalent bonds between like atoms, where their signs can mislead. Hirshfeld's are on another scale, and are usually several times smaller. ", "in_order": [{"state": "the surface before the step", "is": "a minimum", "lengths_Å": {"Si53–Ge50": 2.46}, "stiff_vibrations_per_cm": [2036, 3805], "bonded_neighbours_Å": {"Ge50": "H75 1.54, Si47 2.40, Si42 2.41, Si53 2.46", "Si53": "O79 1.66, Ge46 2.39, Ge45 2.39, Ge50 2.46"}, "hirshfeld_charges_e": {"Ge50": 0.04, "Si53": 0.18}, "gap_eV": {"r²SCAN+rVV10": 1.49, "HSE06-D3(BJ)": 1.89}, "band_edges_from_the_vacuum_eV": {"r²SCAN+rVV10": {"highest_filled": -4.72, "lowest_empty": -3.24}, "HSE06-D3(BJ)": {"highest_filled": -4.99, "lowest_empty": -3.1}}, "dipole_e_Å": 0.22}, {"state": "the arriving gas", "is": "a molecule of HF", "lengths_Å": {"F85–H86": 0.92}, "stiff_vibrations_per_cm": [4055], "bonded_neighbours_Å": {"F85": "H86 0.92", "H86": "F85 0.92"}, "hirshfeld_charges_e": {"F85": -0.22, "H86": 0.22}, "homo_lumo_gap_eV": {"r²SCAN+rVV10": 9.72, "HSE06-D3(BJ)": 10.73}}, {"state": "the adsorbed complex", "is": "a minimum off the path, the lowest that was found with the gas whole, which may lie at another site", "energy_eV": -0.73, "lengths_Å": {"F85–H86": 0.97, "H86–O76": 1.56, "F85–H74": 1.87}, "stiff_vibrations_per_cm": [2071, 3108, 3809], "bonded_neighbours_Å": {"H74": "O73 0.97", "O76": "H77 0.96, Si51 1.70", "F85": "H86 0.97", "H86": "F85 0.97"}, "hirshfeld_charges_e": {"H74": 0.13, "O76": -0.23, "F85": -0.19, "H86": 0.13}, "gap_eV": {"r²SCAN+rVV10": 1.49, "HSE06-D3(BJ)": 1.89}, "dipole_e_Å": 0.15}, {"state": "the path's start", "is": "a minimum", "energy_eV": -0.63, "lengths_Å": {"Si53–F85": 3.5, "Ge50–H86": 3.56, "F85–H86": 0.96, "Si53–Ge50": 2.45}}, {"state": "the saddle", "is": "a saddle", "energy_eV": 0.95, "lengths_Å": {"Si53–F85": 2.15, "Ge50–H86": 2.02, "F85–H86": 1.02, "Si53–Ge50": 3.17}, "angles_deg": {"H86–F85–Si53": 81, "Ge50–Si53–F85": 66, "F85–H86–Ge50": 168, "Si53–Ge50–H86": 44}, "imaginary_wavenumber_per_cm": 246, "stiff_vibrations_per_cm": [1961, 2147, 3780], "bonded_neighbours_Å": {"Ge50": "H75 1.56, Si42 2.40, Si47 2.40", "Si53": "O79 1.65, F85 2.15, Ge46 2.37, Ge45 2.39", "F85": "H86 1.02, Si53 2.15", "H86": "F85 1.02"}, "hirshfeld_charges_e": {"Ge50": -0.02, "Si53": 0.26, "F85": -0.14, "H86": 0.08}, "gap_eV": {"r²SCAN+rVV10": 1.5, "HSE06-D3(BJ)": 1.91}, "dipole_e_Å": 0.14}, {"state": "the path's end", "is": "a minimum", "energy_eV": -1.46, "lengths_Å": {"Si53–F85": 1.61, "Ge50–H86": 1.53, "F85–H86": 2.39, "Si53–Ge50": 4.24}, "stiff_vibrations_per_cm": [2088, 2135, 3788], "bonded_neighbours_Å": {"Ge50": "H86 1.53, H75 1.54, Si47 2.39, Si42 2.40", "Si53": "F85 1.61, O79 1.64, Ge45 2.37, Ge46 2.38", "F85": "Si53 1.61", "H86": "Ge50 1.53"}, "hirshfeld_charges_e": {"Ge50": 0.09, "Si53": 0.31, "F85": -0.19, "H86": -0.06}, "gap_eV": {"r²SCAN+rVV10": 1.52, "HSE06-D3(BJ)": 1.93}, "dipole_e_Å": 0.15}]}, "structures": {"about": "Positions in Å of the reacting groups and the atoms that hold them, with the vacuum along +z. The minima and saddles are r²SCAN+rVV10's. The slab is periodic in its plane, so two bonded atoms may be printed a cell apart.", "the path's start": "Si42 6.98 6.84 13.83; Ge45 9.65 4.24 13.91; Ge46 12.35 6.97 13.94; Si47 9.76 9.61 13.91; Ge50 8.77 7.79 15.11; Si53 10.51 6.07 15.20; H75 8.31 8.17 16.53; O79 10.84 5.66 16.76; F85 10.92 8.51 17.68; H86 10.97 9.42 17.38", "the saddle": "Si42 6.99 6.85 13.85; Ge45 9.60 4.20 13.84; Ge46 12.41 7.02 13.92; Si47 9.73 9.60 13.96; Ge50 8.69 7.84 15.22; Si53 10.96 5.63 15.17; H75 7.92 8.51 16.40; O79 11.73 4.49 16.08; F85 10.87 6.74 17.02; H86 10.08 7.18 16.53", "the path's end": "Si42 6.95 6.87 13.86; Ge45 9.66 4.17 13.86; Ge46 12.40 6.98 13.96; Si47 9.74 9.66 13.94; Ge50 8.13 8.46 15.22; Si53 11.11 5.44 15.24; H75 7.05 9.51 15.56; O79 12.05 4.33 16.00; F85 10.28 6.21 16.38; H86 8.61 7.91 16.56"}, "run_times": ["search for the step's paths with the learned potential PET-MAD and D3(BJ) (86 atoms): 2,280 s on 16 vCPUs (AMD EPYC).", "starts for a second search with the learned potential PET-MAD and D3(BJ) (86 atoms): 277 s on 8 vCPUs (AMD EPYC).", "searches for saddles and their ends with a learned potential, and not DFT (86 atoms): 41 s on one shared H100.", "single points on a second search's paths with the learned potential PET-MAD and D3(BJ) (86 atoms): 33 s on 4 vCPUs (AMD EPYC).", "search for the lowest product with the learned potential PET-MAD and D3(BJ) (86 atoms): 397 s on 16 vCPUs (AMD EPYC).", "first guesses at the step's saddles with the learned potential PET-MAD and D3(BJ) (86 atoms): 417 s on 16 vCPUs (AMD EPYC).", "relaxations with a learned potential, and not DFT (86 atoms): 27 s on one shared H100.", "checks of the proposed structures with the learned potential PET-MAD and D3(BJ) (86 atoms): 14 s on 8 vCPUs (AMD EPYC).", "single points of a molecule or a capped cluster in HSE06-D3(BJ), ωB97M-V, r²SCAN+rVV10, in a triple-zeta basis, in PySCF, 3 runs (24 to 26 atoms): 327 to 514 s each on 16 vCPUs (AMD EPYC, Intel Xeon).", "single points of a molecule or a capped cluster in HSE06-D3(BJ), ωB97M-V, r²SCAN+rVV10, in a triple-zeta basis, in PySCF (2 atoms): 10 s on 8 vCPUs (AMD EPYC)."]}